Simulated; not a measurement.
{"formula": "(NH4)2NaGaF6", "space_group": "Fm-3m", "property": "refractive index and optical absorption", "method": {"name": "r²SCAN by independent particles, moved to HSE06's gap, without excitons, local fields, phonons or spin–orbit coupling", "program": "dft", "known_error": "In our tests on 54 crystals with direct gaps over 1.2 eV, it missed the refractive index measured below the gap by 3% on average, while Abbe numbers were about a quarter too high, and absorption near the edge was often only half the measured."}, "notes": ["The onsets rest on HSE06's gap, which is too narrow in such halides, and leave out excitons, which lower a real edge and so take back part of that error. In our tests on five, that gap lay from 1.5 eV under the measured edge of absorption to 0.3 above it.", "The remaining notes are on the crystal's structure and ground state.", "The gap in r²SCAN is typically 20 to 30% too narrow, by our tests."], "structure": {"cell": {"a": 8.467}, "sites": [["Na", "4a", 0, 0, 0], ["Ga", "4b", 0.5, 0.5, 0.5], ["N", "8c", 0.25, 0.25, 0.25], ["H", "32f", 0.3195, 0.3195, 0.3195], ["F", "24e", 0.2762, 0, 0]], "relaxed_in": "r²SCAN", "starting_structure": "a calculated one from the Materials Project"}, "values": {"refractive_index_at_long_wavelengths": 1.42, "electronic_permittivity": 2.03, "refractive_index_at_589_nm": 1.43, "abbe_number": 100, "onset_of_direct_absorption_at_1_per_μm_eV": 8.74, "onset_above_band_gap_eV": 0.3, "onset_of_direct_absorption_at_10_per_μm_eV": 9.06, "direct_absorption_at_589_nm_per_μm": 0, "efficiency_of_an_ideal_solar_cell_0.5_μm_thick_by_direct_absorption_percent": 0.0}, "ground_state": {"method": "r²SCAN", "program": "dft", "energy_above_hull_meV_per_atom": 0, "magnetic_order": "none"}, "notes_on_the_results": {"notes": ["Every transition is moved up by 1.46 eV, which makes the least direct gap 8.44 eV, as in HSE06. That is also its band gap.", "The transition across r²SCAN's least direct gap, at Γ, is forbidden or nearly so: its Kane energy 2|p|²/m is under 0.01 eV. The first transition at that point whose mean Kane energy is 1 eV or more lies 0.31 eV higher.", "Direct absorption that is under 1 per μm, but can still matter in a thick piece, begins at the least direct gap of 8.44 eV.", "Up to 15 eV, the mean ε₂, smoothed, has 5 peaks, of which the lowest in energy and the most prominent are 1.0 at 10.6 eV, 1.2 at 12.0 eV, 1.4 at 13.0 eV and 2.3 at 14.8 eV."]}, "run_times": {"this_property": ["HSE06 single point (18 atoms, 4×4×4 k-mesh): 10 s on 16 vCPUs (AMD EPYC).", "r²SCAN single point with independent-particle optics, 2 runs (18 atoms, 5×5×5 k-mesh): 6 s (1 k-point for the optics, 32 empty bands) and 38 s (45 empty bands) on 4 vCPUs (AMD EPYC).", "Together these used 5.6 vCPU-minutes."]}}